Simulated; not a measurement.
{"formula": "KGdCl4", "space_group": "P-1", "property": "refractive index and optical absorption", "method": {"name": "r²SCAN+rVV10 by independent particles, moved to HSE06's gap, without excitons, local fields, phonons or spin–orbit coupling", "program": "dft", "known_error": "We have no test on magnets, and in our tests on 54 other crystals with direct gaps over 1.2 eV, it missed the refractive index measured below the gap by 3% on average."}, "notes": ["In a magnet one shift for all transitions is crude, and those within an ion's own shell, which colour many such crystals, are missing. r²SCAN+rVV10 misplaces the f levels of Gd, so the transitions from or to them are unreliable.", "The onsets rest on HSE06's gap, which is too narrow in such halides, and leave out excitons, which lower a real edge and so take back part of that error. In our tests on five, that gap lay from 1.5 eV under the measured edge of absorption to 0.3 above it.", "The remaining notes are on the crystal's structure and ground state.", "The gap of a halide in r²SCAN+rVV10 is typically 25 to 35% too narrow, by our tests.", "r²SCAN+rVV10 can choose the wrong magnetic order, or give one to a crystal that really has none."], "caution": "The crystal's structure or ground state is in some doubt; see the notes after the results.", "structure": {"cell": {"a": 6.476, "b": 6.755, "c": 7.586, "alpha": 89.53, "beta": 91.26, "gamma": 80.59}, "sites": [["K", "2i", 0.2228, 0.2104, 0.0414], ["Gd", "2i", 0.2042, 0.7045, 0.4434], ["Cl", "2i", 0.0767, 0.4977, 0.7245], ["Cl", "2i", 0.101, 0.9924, 0.6968], ["Cl", "2i", 0.3512, 0.7506, 0.1278], ["Cl", "2i", 0.4176, 0.2997, 0.4052]], "relaxed_in": "r²SCAN+rVV10", "starting_structure": "a guess, made by putting other elements into another crystal's structure, and relaxing or resizing it with learned potentials"}, "values": {"refractive_index_at_long_wavelengths": 1.7, "electronic_permittivity": 2.9, "refractive_index_at_589_nm": 1.72, "refractive_index_at_589_nm_by_polarisation": {"at 26° from b": 1.7, "at 35° from a": 1.73, "at 3° from c": 1.74}, "birefringence_at_long_wavelengths": 0.032, "birefringence_at_589_nm": 0.034, "abbe_number": 50, "onset_of_direct_absorption_at_1_per_μm_eV": 5.93, "onset_above_band_gap_eV": 0.08, "onset_of_direct_absorption_at_10_per_μm_eV": 6.24, "direct_absorption_at_589_nm_per_μm": 0, "efficiency_of_an_ideal_solar_cell_0.5_μm_thick_by_direct_absorption_percent": 0.0}, "ground_state": {"method": "r²SCAN+rVV10", "program": "dft", "energy_above_hull_meV_per_atom": 20, "magnetic_order": "antiferromagnetic", "kind_of_order_is_decided_in_this_method": false}, "notes_on_the_results": {"notes": ["Every transition is moved up by 1.91 eV, which makes the least direct gap 5.85 eV, as in HSE06. That is also its band gap.", "The transition across r²SCAN+rVV10's least direct gap is weak: its Kane energy 2|p|²/m is 0.03 eV, as a mean over polarisations. Several states lie at each end, and the Kane energy is summed over those at one end. The first transition at that point whose mean Kane energy is 1 eV or more lies 1.87 eV higher.", "The polarisations' onsets lie close together: their spread, from where one reaches 1 per μm to where all do, is 0.04 eV.", "Up to 13 eV, the mean ε₂, smoothed by 0.1 eV, has peaks of 0.58 at 6.2 eV and 4.3 at 10.4 eV.", "The remaining notes are on the crystal's structure and ground state.", "Learned potentials relaxed some other structures of this formula and put them higher, and DFT didn't calculate them, so one may still be lower.", "The magnetic order is undecided, since the lowest states are too close to rank with confidence."]}, "run_times": {"this_property": ["HSE06 single point with band energies (24 atoms, 12 k-points, bands at 6 k-points, spin-polarised): 52 s on 32 vCPUs (Intel Xeon).", "r²SCAN+rVV10 single point with independent-particle optics (24 atoms, 72 k-points, 36-point k-mesh for the optics, 275 bands, k·p interpolation between the k-points, spin-polarised): 2.8 min on 16 vCPUs (Intel Xeon).", "r²SCAN+rVV10 single point with independent-particle optics (24 atoms, 72 k-points, 1 k-point for the optics, 106 empty bands, spin-polarised): 86 s on 16 vCPUs (Intel Xeon).", "Together these used 95 vCPU-minutes."]}}